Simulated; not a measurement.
{"formula": "La2Pt4Al3Si", "space_group": "P-4m2", "property": "phonon-limited electrical resistivity", "method": {"name": "An attempt at harmonic phonons and their coupling to the electrons by linear response in r²SCAN, without spin–orbit coupling, and then at the Boltzmann equation, whose result our own script scales to the converged plasma energy", "program": "dft", "known_error": "In our tests, several metals that have been made had an imaginary phonon in PBEsol, and of the 48 that didn't, three had one in r²SCAN."}, "notes": ["The DFT code relaxed the crystal again in r²SCAN, where its volume is the same. Linear response gave its harmonic phonons and their coupling to the electrons, on a mesh that stands for a supercell 16 Å wide. The electrons' smearing of 0.4 eV, with which the phonons were calculated, can hide a weak charge-density wave. For the sums over the Fermi surface, the phonons and their coupling were interpolated onto a much denser mesh.", "Spin–orbit coupling is left out, which may matter with Pt."], "caution": "Some of these results are doubtful; see the notes after them.", "values": {"resistivity_300K_microohm_cm": null}, "structure": {"cell": {"a": 4.329, "c": 10.224}, "sites": [["La", "2g", 0, 0.5, 0.2564], ["Pt", "1a", 0, 0, 0], ["Pt", "1b", 0.5, 0.5, 0], ["Pt", "2g", 0, 0.5, 0.6246], ["Al", "1c", 0.5, 0.5, 0.5], ["Al", "2g", 0, 0.5, 0.8731], ["Si", "1d", 0, 0, 0.5]], "relaxed_in": "r²SCAN", "starting_structure": "a calculated one from the Alexandria database"}, "ground_state": {"method": "r²SCAN", "program": "dft", "energy_above_hull_meV_per_atom": 14, "magnetic_order": "none"}, "notes_on_the_results": {"notes": ["No value is given. Its phonons are real at the calculated wavevectors but come out imaginary between them, as they do in a crystal that is nearly unstable, or on a mesh that is too coarse. There were 2 runs, in which the phonons' mesh, the k-points and the Fermi surface's mesh stood for supercells of the following widths. At 12, 37 and 98 Å, some phonons came out imaginary between the calculated wavevectors, and λ was 0.57. At 16, 32 and 96 Å, some phonons came out imaginary between the calculated wavevectors, and λ was 0.61. No larger mesh was tried, by our limits on a calculation's memory and time.", "The run's numbers follow all the same. They may be far off.", "By the Boltzmann equation, phonons give a perfect crystal 39.5 μΩ cm at 300 K, as the inverse of its mean conductivity. It is 29.6 in the plane of a and b, and 119 along c.", "Carriers, in r²SCAN: a plasma energy of 4.26 eV, 0.54 states per eV per atom at the Fermi level, and a root mean square speed of 0.50 × 10⁶ m/s. The plasma energy is a root mean square over directions. It is 4.93 in the plane of a and b, and 2.43 along c.", "Scattering: λ = 0.61, and λ_tr = 0.64 with each collision counted by how much it turns the current. Half of λ_tr comes from phonons under 9.2 meV. The lifetime, by Drude's formula, is 6.82 fs.", "In μΩ cm, the resistivity is 1207 λ_tr over the square of the plasma energy in eV, times 0.97 for how fully 300 K excites the phonons, and times 0.96 for the rest: the current favours the states that scatter least, and the bands change within kT of the Fermi level. With only the temperature and the phonons' excitation changed, as in Ziman's formula, it rises by 0.352% per K at 300 K, and falls to 7.97 μΩ cm at 77 K, where that formula errs high. Half of the resistivity at 77 K comes from phonons under 8.3 meV.", "The mean free path, weighted by the current, is 3.94 nm. A square wire 8 nm wide along a, the best of three directions at right angles, would have 40.2 μΩ cm, if its walls scatter every electron diffusely. Wires in other directions may differ: in our two tests on cubic metals, they gave up to 7% more in NiAl, and about twice as much in ReO₃.", "By Drude's formula, the resistivity is scaled from the plasma energy on the Fermi surface's mesh to the converged one. The mean free path isn't scaled, and its change with the mesh isn't given. With an eighth of the points on the mesh for the Fermi surface, the resistivity comes out 1% higher, and the wire's differs by 1%. The full mesh's density of states is within 3% of the converged one. These numbers are from the run at 16, 32 and 96 Å. At q = (0, 0, 0.5), q = (0.5, 0, 0.5) and q = (0.5, 0.5, 0.5) in the reciprocal axes of the cell that is given, where a distortion would double the primitive cell, the phonons are merely interpolated, so an instability there could be missed. The usual correction of the interpolated phonons, from a finer mesh of k-points, couldn't be had, so they are interpolated plainly, which can put λ a fifth or more off."]}, "run_times": {"this_property": ["r²SCAN single point, 2 runs (10 atoms): 10 s (64 k-points) and 26 s (486 k-points) on 4 vCPUs (Intel Xeon).", "r²SCAN relaxation (10 atoms, 196 k-points, 5 steps): 36 s on 4 vCPUs (Intel Xeon).", "r²SCAN DFPT electron–phonon coupling with its ground state, Boltzmann resistivity and Eliashberg equations, 2 runs (10 atoms): 17 min (128 k-points, 16-point q-mesh, 3,456-point fine k- and q-mesh) and 26 min (216 k-points, 8-point q-mesh, 4,096-point fine k- and q-mesh) on 60 vCPUs (Intel Xeon).", "Together these used 44 vCPU-hours."]}}